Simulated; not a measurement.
{"formula": "FeNi2PdPt", "space_group": "P2_1/m", "property": "magnetic ground state among collinear orders", "method": {"name": "r²SCAN", "program": "our DFT code", "known_error": "On metals of V to Ni other than oxides and halides in our tests, it told rightly whether a magnet has a net moment or is an antiferromagnet in 82 of 96, made strong magnets' net moments 14% too large on average, and gave moments to 13 of 22 that have no magnetic order. Its competing phases and elements may have used any of our builds. Put on one zero, their energies agreed within 0.13 meV per atom in nine of ten, but about one magnetic run in fifty ended in another state."}, "notes": ["The moments are spins alone, and a site's is that within a sphere whose radius is about 0.4 of its atom's shortest bond.", "A label such as Ni1 counts that element's sites, in the structure's order.", "The values with spin–orbit coupling rest on a further run, with no atom moved and the spins started along c. All the others leave it out.", "Moments that are too large can reverse the polarisation's sign, as they do in iron.", "r²SCAN puts the magnetic metals Cr, Fe and Co too low in energy beside many of their compounds, so one that has been made can seem unstable, most of all where that element is among its competing phases.", "In our tests r²SCAN made most magnetic metals' net moments too large, a few by over half. A weak moment can be several times too large, and even a large one may not be real."], "caution": "Some of these results are doubtful; see the notes after them.", "structure": {"cell": {"a": 4.463, "b": 4.265, "c": 7.104, "beta": 107.99}, "sites": [["Fe", "2e", 0.237, 0.25, 0.3195], ["Ni", "2e", 0.4093, 0.25, 0.6765], ["Ni", "2e", 0.8293, 0.25, 0.497], ["Pd", "2e", 0.6184, 0.25, 0.1184], ["Pt", "2e", -0.0011, 0.25, 0.8736]], "relaxed_in": "r²SCAN", "starting_structure": "a calculated one from the Alexandria database"}, "values": {"magnetic_order": "ferromagnetic", "kind_of_order_is_decided_in_this_method": true, "net_moment_μB_per_formula_unit": 5.47, "magnetisation_T": 0.99, "site_moments_μB": {"Fe": 3.27, "Ni1": 0.91, "Ni2": 0.89, "Pd": 0.31, "Pt": 0.35}, "spin_polarisation_at_fermi_level_percent": -65, "with_spin_orbit": {"sizes_of_spin_moments_μB": {"Fe": 3.26, "Ni": 0.9, "Pd": 0.31, "Pt": 0.35}, "net_spin_moment_μB_per_formula_unit": 5.44}, "without_it_on_the_same_k_points": {"sizes_of_spin_moments_μB": {"Fe": 3.27, "Ni": 0.91, "Pd": 0.32, "Pt": 0.36}, "net_spin_moment_μB_per_formula_unit": 5.49}, "list_of_orders": [{"order": "parallel spins", "energy_meV_per_magnetic_atom": 0}, {"order": "spins opposed in none of the Fe–Fe pairs at 3.59 Å, none at 4.35 Å, all at 4.87 Å and all at 6.10 Å", "energy_meV_per_magnetic_atom": 14.3}, {"order": "spins opposed in half of the Fe–Fe pairs at 3.59 Å, none at 4.35 Å, half at 4.87 Å and all at 6.10 Å", "energy_meV_per_magnetic_atom": 46}, {"order": "spins opposed in half of the Fe–Fe pairs at 3.59 Å, none at 4.35 Å, half at 4.87 Å and none at 6.10 Å", "energy_meV_per_magnetic_atom": 50}, {"order": "spins opposed in all of the Fe–Fe pairs at 3.59 Å, none at 4.35 Å, all at 4.87 Å and none at 6.10 Å", "energy_meV_per_magnetic_atom": 87}]}, "ground_state": {"method": "r²SCAN", "program": "our DFT code", "energy_above_hull_meV_per_atom": 100}, "repeats": [{"of": "relaxation and ground state", "report": ["VASP relaxed FeNi₂PdPt again in r²SCAN, from our DFT code's structure but with its own starting spins, with VASP's own PAW files and energies of the elements. Our DFT code's values are in brackets.", "It has space group P2_1/m, with a = 4.461 Å (4.463 Å), b = 4.261 Å (4.265 Å), c = 7.113 Å (7.104 Å), β = 107.96° (107.99°), and no atom shifted by more than 0.004 Å within the cell.", "Formation energy: −0.101 eV per atom (−0.102).", "Volume: 12.86 Å³ per atom (12.86).", "Gap: 0.00 eV (0.00).", "Net moment: 5.46 μB per formula unit (5.47).", "Largest site moment: 3.27 μB (3.27).", "Magnetism: ferromagnetic, with a net moment of 5.46 μB per formula unit (μ₀M = 0.989 T). The moments within atomic spheres, whose radii are about 0.4 of each atom's shortest bond and so grow with it, are Fe 3.27, Ni1 0.91, Ni2 0.90, Pd 0.31, Pt 0.35 μB.", "This is the lowest state found from 16 collinear starts. On the structure relaxed from parallel spins, rougher runs with fewer k-points give the states these energies in meV per Fe or Ni atom, by the share of Fe–Fe pairs that are opposed: parallel, 0; none at 3.59 Å, none at 4.36 Å, all at 4.86 Å and all at 6.10 Å, +13.4; half at 3.59 Å, none at 4.36 Å, half at 4.86 Å and all at 6.10 Å, +47; half at 3.59 Å, none at 4.36 Å, half at 4.86 Å and none at 6.10 Å, +51; all at 3.59 Å, none at 4.36 Å, all at 4.86 Å and none at 6.10 Å, +88. With each relaxed and with the full k-points, the best other state lies 11.9 meV per Fe or Ni atom higher. The list leaves out further states, from +79 up."], "run_times": {"this_calculation": ["VASP, r²SCAN single point, 2 runs (10 atoms, light settings): 6.8 min (36 k-points, spin-polarised) and 15 min (192 k-points) on 4 vCPUs (AMD EPYC).", "VASP, r²SCAN single point, 19 runs (spin-polarised): from 5.5 min (10 atoms, 192 k-points, light settings) to 4.3 h (20 atoms, 96 k-points, light settings) on 16 vCPUs, summing to 19 h.", "VASP, r²SCAN single point (20 atoms, 196 k-points, spin-polarised): 6.1 h on 32 vCPUs (AMD EPYC).", "The learned potential PET-OMat, finite-difference Hessian to precondition DFT's relaxation, 4 runs: from 9 s (10 atoms) to 15 s (20 atoms) on 4 vCPUs (AMD EPYC), summing to 48 s.", "VASP, r²SCAN relaxation (10 atoms, 180 k-points, spin-polarised, 2 steps): 20 min on 16 vCPUs (AMD EPYC).", "VASP, r²SCAN relaxation, 3 runs (spin-polarised): from 21 min (10 atoms, 378 k-points, 2 steps) to 2.9 h (20 atoms, 105 k-points, 4 steps) on 32 vCPUs (AMD EPYC), summing to 5.4 h.", "VASP, r²SCAN single point with band energies (10 atoms, 378 k-points, bands at 272 k-points, spin-polarised): 53 min on 32 vCPUs (AMD EPYC).", "Together these used 710 vCPU-hours."]}}], "notes_on_the_results": {"notes": ["By their coarse meshes of k-points, the list's energies can be several meV off.", "The polarisation is averaged over about 0.1 eV, and is negative since it favours the minority spin.", "This is the lowest state found from 16 collinear starts. The list's distances and energies, per Fe or Ni atom, are from rougher runs with fewer k-points, on the structure relaxed from parallel spins. With the two compared states relaxed and with the full k-points, the best other state lies 13.2 meV per Fe or Ni atom higher. The list leaves out further states, from +78 up."]}}